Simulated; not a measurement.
{"formula": "GaSeBr7", "space_group": "Pc", "property": "relaxed structure and formation energy", "method": {"name": "r²SCAN+rVV10", "program": "dft", "known_error": "On crystals of molecules or chains in our tests, it missed measured formation enthalpies by 0.07 eV per atom and volumes by 3% on average. Its competing phases and elements may have used any of our builds. Put on one zero, their energies agreed within 0.13 meV per atom in nine of ten, but about one magnetic run in fifty ended in another state."}, "notes": ["A learned potential took the relaxation's first steps, and DFT finished it. No distortion of lower symmetry was looked for, except any that an order of spins or orbitals brings, so the crystal may be unstable against one.", "The hull is built from a list of measured and predicted phases of these elements, in the same method. Most of those were relaxed by a learned potential and then loosely by DFT, which in a few left the potential's cell as it was.", "The cohesive energy is relative to free atoms, and not to free molecules.", "A label such as Br1 counts that element's sites, in the structure's order.", "The formation energy is relative to α-Ga, trigonal Se and solid Br₂.", "Our list of phases has no other structure of this formula, so none was compared.", "In a crystal of molecules, the gap in r²SCAN+rVV10 was typically 35 to 45% narrower than by G₀W₀ in our tests."], "values": {"formation_energy_eV_per_atom": -0.512, "energy_above_hull_meV_per_atom": 0, "cohesive_energy_eV_per_atom": 2.3, "band_gap_eV": 2.4, "gap_is_direct": false, "least_direct_gap_eV": 2.47, "density_g_per_cm3": 3.91, "volume_Å3_per_atom": 33.39, "magnetic_order": "none", "dimensions_of_bonding": 0, "is_polar": true, "nearest_neighbours_Å": {"Ga–Br": 2.33, "Se–Br": 2.34}, "neighbours": {"Ga": "4 Br (1 at 2.33, 2 at 2.34 and 1 at 2.35 Å) [GaBr₄ tetrahedron]", "Se": "3 Br (2 at 2.34 and 1 at 2.35 Å) [SeBr₃ trigonal pyramid]", "Br1, Br3 and Br4": "1 Se at 2.34 to 2.35 Å", "Br2, Br5, Br6 and Br7": "1 Ga at 2.33 to 2.35 Å"}, "lowest_mixture_of_other_formulas": [{"formula": "SeBr4", "space_group": "C2/c", "share_of_atoms": 0.556, "formation_energy_eV_per_atom": -0.154, "structure_is_by_analogy": true}, {"formula": "GaBr3", "space_group": "P2_1/c", "share_of_atoms": 0.444, "formation_energy_eV_per_atom": -0.912, "structure_is_from": "the Materials Project"}], "energy_above_that_mixture_meV_per_atom": -22}, "measured": ["Measured at 208 K: a = 6.594 Å, b = 6.547 Å, c = 14.316 Å and β = 101.10° (Lang et al., Zeitschrift für Kristallographie - New Crystal Structures 215, 351, 2000; COD 8101317). The relaxed volume is 0.9% smaller. In the measured cell, the relaxed fractional coordinates put every atom within 0.16 Å of its measured place.", "Measured: volume 33.69 Å³/atom (208 K, diffraction)."], "structure": {"cell": {"a": 6.513, "b": 6.442, "c": 14.593, "beta": 100.97}, "sites": [["Ga", "2a", 0, 0.0073, 0], ["Se", "2a", 0.2766, 0.4235, 0.163], ["Br", "2a", 0.1247, 0.3731, 0.7649], ["Br", "2a", 0.3389, 0.1273, 1.0004], ["Br", "2a", 0.4743, 0.1945, 0.2706], ["Br", "2a", 0.5469, 0.3615, 0.6341], ["Br", "2a", 0.7782, 0.153, 0.8708], ["Br", "2a", 0.9017, 0.1255, 0.138], ["Br", "2a", 0.9716, 0.3525, 0.49]], "relaxed_in": "r²SCAN+rVV10", "before_relaxation": {"source": "a measured one from the Crystallography Open Database", "space_group": "Pc", "cell": {"a": 6.594, "b": 6.547, "c": 14.316, "beta": 101.1}, "sites": [["Ga", "2a", 0, 0.0035, 0], ["Se", "2a", 0.2903, 0.4216, 0.1644], ["Br", "2a", 0.1567, 0.3758, 0.7687], ["Br", "2a", 0.3359, 0.1085, 0.9984], ["Br", "2a", 0.4831, 0.1984, 0.2712], ["Br", "2a", 0.5525, 0.3788, 0.63], ["Br", "2a", 0.7822, 0.152, 0.8716], ["Br", "2a", 0.9128, 0.1147, 0.1415], ["Br", "2a", 0.9686, 0.3482, 0.4899]]}}, "notes_on_the_results": {"notes": ["The strongest bonds, judged by their lengths, form separate GaBr₄ and SeBr₃ groups, and the shortest contact between those is Se–Br at 3.07 Å.", "No moments survive from a start with parallel spins.", "The band gap is indirect, from Γ to a point near k = (0.23, 0.29, 0.33). The least direct gap lies at a point near k = (0.21, 0.29, −0.54). Here k is in the reciprocal axes of the conventional cell."]}, "run_times": {"relaxation_and_ground_state": ["r²SCAN+rVV10 single point (18 atoms, 18 k-points, spin-polarised): 9 s on 16 vCPUs (AMD EPYC).", "r²SCAN+rVV10 relaxation, 2 runs (18 atoms): 10 s (72 k-points, 2 steps) and 13 s (18 k-points, 9 steps) on 16 vCPUs (AMD EPYC).", "r²SCAN+rVV10 single point with band energies, 3 runs (18 atoms, 18 k-points): from 13 s (bands at 30 k-points) to 19 s (bands at 56 k-points) on 16 vCPUs (AMD EPYC), summing to 46 s.", "Together these used 21 vCPU-minutes."]}}